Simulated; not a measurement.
{"formula": "Ba8In6O17", "space_group": "C2/m", "property": "orbital make-up of the electronic states", "method": {"name": "r²SCAN, with Löwdin's projections of the states", "program": "our DFT code", "known_error": "In our tests on 61 crystals, our DFT code and VASP agreed within 0.05 eV on a centre and 1 point on a share nine times in ten, but another choice of orbitals often changes a share by 10 to 60% of itself, and typically moves a centre by 0.1 eV, or by 0.3 for an early metal's d and 0.7 for a metal's p."}, "notes": ["Our DFT code projects the states on free atoms' orbitals, made orthogonal by Löwdin's method, and our own script averages over energy, so counts and shares are approximate.", "A shell's centre is the mean energy of the middle 80% of its filled states, over all its element's atoms, and its marks are the means around their 10% and 90% points. Its count includes its share of the bonds, so a formally empty shell has one too.", "What a shell has below the lowest energy that is counted, as in the 2s bands of N, O and F, is left out, so its count can be short.", "Energies are from the valence-band top, and states are counted down to −12 eV, or −17 for Ba 5p and In 5s. A shell may have gaps between its marks, so its centre is a mean and needn't be a level. Weight in a distant band can pull a mark far out, and the centre too.", "The shares of the highest filled and the lowest empty state are means over any states that are degenerate with them. Those within 0.3 eV can differ, since a flatter band nearby can outweigh that state.", "The rest of the states lies in shells that aren't named, such as most elements' outer s, or in no orbital, as between the atoms. Most metals' empty p shells aren't projected on, so their neighbours' counts and shares take in part of that weight.", "The empty d shell of Ba is projected on for the shares, and not for the counts.", "The d shell of Ba is wide enough to take in part of the neighbours' states, so its weight in the filled states can be too high.", "These states are calculated without spin–orbit coupling, which would split Ba 5p and In 5p.", "The remaining notes are on the crystal's structure and ground state.", "The gap of an oxide of Zn, Cd, In or tetravalent Sn in r²SCAN is often half the real one."], "values": {"filled_shells": {"Ba 5p": {"electrons_per_atom": 5.9, "centre_eV": -11.04, "lower_mark_eV": -11.5, "upper_mark_eV": -10.2}, "In 5s": {"electrons_per_atom": 0.6, "centre_eV": -4.89, "lower_mark_eV": -6.3, "upper_mark_eV": -3.0}, "In 5p": {"electrons_per_atom": 0.8, "centre_eV": -2.77, "lower_mark_eV": -5.9, "upper_mark_eV": -1.5}, "O 2p": {"electrons_per_atom": 5.2, "centre_eV": -1.53, "lower_mark_eV": -3.8, "upper_mark_eV": -0.5}}, "shares_within_0.3_eV_of_the_valence_band_top_percent": {"O 2p": 93, "Ba 5d": 2, "the rest": 5}, "shares_within_0.3_eV_of_the_conduction_band_bottom_percent": {"Ba 5d": 26, "O 2p": 17, "In 5s": 13, "In 5p": 11, "the rest": 33}, "shares_of_the_highest_filled_state_percent": {"O 2p": 93, "Ba 5d": 1, "the rest": 7}, "shares_of_the_lowest_empty_state_percent": {"Ba 5d": 26, "O 2p": 14, "In 5s": 12, "In 5p": 11, "the rest": 37}}, "structure": {"cell": {"a": 6.122, "b": 29.406, "c": 6.107, "beta": 90.07}, "sites": [["Ba", "8j", 0.2429, 0.2055, 0.7654], ["Ba", "8j", 0.2431, 0.4316, 0.2573], ["In", "4i", 0.2368, 0, 0.2361], ["In", "8j", 0.229, 0.3598, 0.726], ["O", "2a", 0, 0, 0], ["O", "2b", 0, 0.5, 0], ["O", "2c", 0, 0, 0.5], ["O", "4g", 0, 0.3629, 0], ["O", "4h", 0, 0.1339, 0.5], ["O", "4h", 0, 0.3415, 0.5], ["O", "8j", 0.1841, 0.2074, 0.1946], ["O", "8j", 0.189, 0.432, 0.6927]], "relaxed_in": "r²SCAN", "starting_structure": "a calculated one from the Materials Project"}, "ground_state": {"method": "r²SCAN", "program": "our DFT code", "energy_above_hull_meV_per_atom": 80, "magnetic_order": "none"}, "notes_on_the_results": {"notes": ["The highest energy at which Ba 5p holds most of the states is −10.41 eV, and the next band begins 4.10 eV above that.", "The remaining notes are on the crystal's structure and ground state.", "The crystal's relaxation began in space group P-1 with 31 atoms in the primitive cell, and ended within 0.03 Å of the higher symmetry of space group C2/m."]}, "run_times": {"this_property": ["Our DFT code, r²SCAN single point with density of states, 2 runs (31 atoms, 75 k-points, 360-point k-mesh for the density of states): 2.4 min each on 16 vCPUs (AMD EPYC).", "Of these, the runs added for the analysis of the shells (methods run: r²SCAN) used 38 vCPU-minutes.", "Of these, the runs added for the analysis of the band edges (methods run: r²SCAN) used 38 vCPU-minutes.", "A calculation may also rest on runs that weren't added for it."]}}